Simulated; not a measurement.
{"layers_of": "B", "formula": "B", "series": "Only the coverage changes.", "face": "Ir(111)", "about": "Part of a network of reactions for the thermal atomic layer deposition of Ir on itself. The slab was cut from the crystal at rev-vdW-DF2's lattice (a = 3.859 Å), and is 11.1 Å thick, with its lowest 67% of atoms held. In rev-vdW-DF2's tests of this slab with Cl, CO and an adatom, a finer k-mesh than the energies' moved an energy of adsorption by up to 0.02 eV (1.0%), a wider cell (where the site was the same) by 0.05 eV (2.3%), and more held layers by 0.06 eV (2.9%), where the percentages are of those energies' mean size.", "method": "Plane-wave PAW DFT in our DFT code. rev-vdW-DF2 made the structures and vibrations, from starts that learned potentials proposed, and r²SCAN+rVV10, optB88-vdW and RPBE are single points on those structures. optB88-vdW is close kin to rev-vdW-DF2, so their agreement shows little. RPBE has no dispersion, so it binds large fragments too weakly, to the slab and to each other. A star marks what is adsorbed. Energies are electronic, with no zero-point energy unless they say so. PET-MAD ran with D3 dispersion. The slab is Ir96, with its lowest 64 atoms held, in a cell of 1.03 nm² by 27.5 Å, with a dipole correction. Its k-mesh is 2×2 shifted for structures and 3×3 shifted for energies, which are extrapolated from a Gaussian smearing of 0.2 eV. Each energy had a search for lower electronic states. rev-vdW-DF2's also tested for a magnet, and the other methods have spin only where it found one. Each layer is the lowest that was found with every copy whole and touching the slab, and with no atom of the slab over about 1.8 Å from its site. It has to repeat with the cell, so an order that doesn't fit is missed. Copies may not come within bonding distance, of about 1.25 single bonds, except by metal, Si or B atoms, or as bare P. Nothing here tests a layer against breaking up, or against a compound of the film.", "known_errors": ["Against 9 binding energies of H, O and small molecules on Ru, Rh and Ir, derived from measurements, the mean absolute error was 0.33 eV (29% of the mean size) in rev-vdW-DF2, 0.49 (43%) in r²SCAN+rVV10, 0.33 (29%) in optB88-vdW and 0.29 (25%) in RPBE. In rev-vdW-DF2, all of them were too strong. RPBE's error is mostly that of NH₃ and two alkanes, which it binds too weakly or not at all. In rev-vdW-DF2, 7 differences between them of over 0.2 eV (0.61 on average) were 25% off, and 100% had the right sign. So rev-vdW-DF2 missed our pass mark (0.2 eV and 25%, with differences under 50% off and 85% right in sign). Trends between faces are barely tested. No measured case had a halogen, a precursor or a large ligand, or was on Mo or a compound.", "Against the 7 densest layers seen in vacuum on Ru and Rh, the mean absolute error was 0.10 of a layer (17% of the mean size) in rev-vdW-DF2, 0.14 (23%) in r²SCAN+rVV10, 0.10 (17%) in optB88-vdW and 0.08 (14%) in RPBE. Ours end where one more molecule binds by under 30 kT, partly at assumed temperatures, and Cl's and Br's were 56% and 31% too dense in rev-vdW-DF2, though slow sticking may limit the measured ones. Against 2 measured falls of binding with coverage on Ru, the mean absolute error was 0.18 eV (41% of the mean size) in rev-vdW-DF2, 0.15 (34%) in r²SCAN+rVV10, 0.18 (40%) in optB88-vdW and 0.07 (16%) in RPBE. So rev-vdW-DF2 met our pass mark (20% in the layers, and 0.2 eV and 50% in the falls). No measured case was of a large ligand, or on Mo or a compound.", "For 42 random fragments and faces, a search twice as long from another seed differed by 0.010 eV a copy on average over 216 counts (4% of their mean change with coverage), and 0.24 at worst, where no atom of the slab had moved by over 0.8 Å. Where one had, it was 0.037 eV a copy on average over 69 counts (11% of their mean change with coverage), and 0.23 at worst.", "In 54 random cases with no spin in the narrower cells, VASP's r²SCAN+rVV10 gave the changes in a copy's mean energy with coverage within 0.011 eV of this program's on average (2.4% of their mean size), and 0.05 eV at worst."], "search": "At each count the learned potential PET-MAD began 64 to 128 relaxations, of ordered and random arrangements and of changes to the lowest. Another learned potential also ranked the lowest, with short anneals. DFT relaxed up to 4 of each count, and a lower one may exist.", "reaction": "BH3(g) → B* + 1.5 H2(g)", "how_to_read": "A further copy's energy is the mean for those added since the row before. Structures have z from the clean slab's highest atom. Only the last listed copy vibrates, with everything else still, and it needn't be a typical one.", "clean_face_in_rev-vdW-DF2": {"sides_Å": [[10.91, 0.0], [-5.46, 9.45]], "repeats_of_its_smallest_cell": 16, "work_function_eV": 5.75, "highest_atoms_Å": "Ir 0.00 0.00 -2.18; Ir -1.36 2.36 -2.18; Ir -2.72 4.72 -2.18; Ir -4.09 7.09 -2.18; Ir 2.73 0.00 -2.18; Ir 1.37 2.36 -2.18; Ir 0.00 4.72 -2.18; Ir -1.36 7.09 -2.18; Ir 5.46 0.00 -2.18; Ir 4.10 2.36 -2.18; Ir 2.73 4.72 -2.18; Ir 1.37 7.09 -2.18; Ir 8.19 0.00 -2.18; Ir 6.83 2.36 -2.18; Ir 5.46 4.72 -2.18; Ir 4.10 7.09 -2.18; Ir 0.01 1.57 0.00; Ir -1.35 3.93 0.00; Ir -2.72 6.29 0.00; Ir -4.08 8.66 0.00; Ir 2.74 1.57 0.00; Ir 1.38 3.93 0.00; Ir 0.01 6.29 0.00; Ir -1.35 8.66 0.00; Ir 5.47 1.57 0.00; Ir 4.11 3.93 0.00; Ir 2.74 6.29 0.00; Ir 1.38 8.66 0.00; Ir 8.20 1.57 0.00; Ir 6.83 3.93 0.00; Ir 5.47 6.29 0.00; Ir 4.11 8.66 0.00"}, "layers": [{"copies": 1, "per_nm²": 1.0, "each_further_copy_eV": {"rev-vdW-DF2": -1.48, "r²SCAN+rVV10": -1.64, "optB88-vdW": -1.31, "RPBE": -1.15, "range": "0.49 eV, 35% of their mean size (0.33 eV without RPBE)", "signs": "agree"}, "in_rev-vdW-DF2": {"copies_by_their_bonds": {"B to 3 Ir": 1}, "bonds_to_the_slab_Å": {"B–Ir": "2.01 to 2.02"}, "mean_bader_charge_e": 0.39, "work_function_eV": 5.73, "largest_move_of_a_slab_atom_Å": 0.13, "the_last_copy's_wavenumbers_cm-1": "475 494 603", "structure_Å": "B -1.34 7.07 1.18"}}, {"copies": 4, "per_nm²": 3.9, "each_further_copy_eV": {"rev-vdW-DF2": -1.33, "r²SCAN+rVV10": -1.46, "optB88-vdW": -1.17, "RPBE": -1.04, "range": "0.42 eV, 34% of their mean size (0.29 eV without RPBE)", "signs": "agree"}, "mean_of_all_copies_eV": {"rev-vdW-DF2": -1.37, "r²SCAN+rVV10": -1.5, "optB88-vdW": -1.2, "RPBE": -1.07}, "in_rev-vdW-DF2": {"copies_by_their_bonds": {"B to 3 Ir": 4}, "bonds_to_the_slab_Å": {"B–Ir": "2.01 to 2.14"}, "to_the_nearest_other_copy_Å": "1.68 to 4.69", "contacts_of_bonding_length_between_copies": {"B–B": 1}, "mean_bader_charge_e": 0.3, "work_function_eV": 5.64, "largest_move_of_a_slab_atom_Å": 0.16, "the_last_copy's_wavenumbers_cm-1": "359 561 696", "structure_Å": "B 5.49 9.43 1.21; B 0.05 4.67 1.37; B 0.04 9.47 1.21; B -1.39 5.53 1.42"}}, {"copies": 8, "per_nm²": 7.8, "each_further_copy_eV": {"rev-vdW-DF2": -1.19, "r²SCAN+rVV10": -1.28, "optB88-vdW": -1.02, "RPBE": -0.92, "range": "0.36 eV, 33% of their mean size (0.26 eV without RPBE)", "signs": "agree"}, "mean_of_all_copies_eV": {"rev-vdW-DF2": -1.28, "r²SCAN+rVV10": -1.39, "optB88-vdW": -1.11, "RPBE": -1.0}, "in_rev-vdW-DF2": {"copies_by_their_bonds": {"B to 3 Ir": 8}, "bonds_to_the_slab_Å": {"B–Ir": "2.01 to 2.16"}, "to_the_nearest_other_copy_Å": "1.67", "contacts_of_bonding_length_between_copies": {"B–B": 4}, "mean_bader_charge_e": 0.2, "work_function_eV": 5.53, "largest_move_of_a_slab_atom_Å": 0.12, "the_last_copy's_wavenumbers_cm-1": "350 565 693", "structure_Å": "B 5.52 9.42 1.38; B 0.06 4.69 1.38; B 5.52 4.69 1.38; B 0.06 9.42 1.38; B -1.38 5.54 1.43; B 4.08 0.82 1.43; B 4.08 10.27 1.43; B 4.08 5.54 1.43"}}, {"copies": 10, "per_nm²": 9.7, "each_further_copy_eV": {"rev-vdW-DF2": -1.18, "r²SCAN+rVV10": -1.24, "optB88-vdW": -1.01, "RPBE": -0.92, "range": "0.32 eV, 29% of their mean size (0.23 eV without RPBE)", "signs": "agree"}, "mean_of_all_copies_eV": {"rev-vdW-DF2": -1.26, "r²SCAN+rVV10": -1.36, "optB88-vdW": -1.09, "RPBE": -0.98}, "in_rev-vdW-DF2": {"copies_by_their_bonds": {"B to 3 Ir": 10}, "bonds_to_the_slab_Å": {"B–Ir": "1.99 to 2.27"}, "to_the_nearest_other_copy_Å": "1.64 to 1.66", "contacts_of_bonding_length_between_copies": {"B–B": 6}, "mean_bader_charge_e": 0.18, "work_function_eV": 5.45, "largest_move_of_a_slab_atom_Å": 0.24, "the_last_copy's_wavenumbers_cm-1": "359 539 800", "structure_Å": "B -5.49 9.46 1.46; B 0.18 4.74 1.42; B 5.43 4.74 1.46; B 0.18 9.47 1.41; B -1.29 5.48 1.62; B 4.16 0.75 1.62; B 9.48 0.85 1.47; B 4.02 5.57 1.47; B -2.76 4.76 1.48; B -2.76 9.49 1.47"}}, {"copies": 12, "per_nm²": 11.6, "each_further_copy_eV": {"rev-vdW-DF2": -1.22, "r²SCAN+rVV10": -1.08, "optB88-vdW": -1.19, "RPBE": -1.02, "range": "0.20 eV, 18% of their mean size (0.14 eV without RPBE)", "signs": "agree"}, "mean_of_all_copies_eV": {"rev-vdW-DF2": -1.25, "r²SCAN+rVV10": -1.32, "optB88-vdW": -1.11, "RPBE": -0.99}, "in_rev-vdW-DF2": {"copies_by_their_bonds": {"B to 3 Ir": 8, "B to 2 Ir": 4}, "bonds_to_the_slab_Å": {"B–Ir": "2.04 to 2.59"}, "to_the_nearest_other_copy_Å": "1.62 to 1.65", "contacts_of_bonding_length_between_copies": {"B–B": 10}, "mean_bader_charge_e": 0.13, "work_function_eV": 5.74, "largest_move_of_a_slab_atom_Å": 0.28, "the_last_copy_is_bonded": "B to 3 Ir", "the_last_copy's_wavenumbers_cm-1": "394 549 765", "structure_Å": "B 3.83 0.54 1.72; B 2.19 0.48 1.86; B 9.84 0.54 1.72; B -1.64 5.28 1.70; B 11.48 0.49 1.86; B 4.38 5.28 1.70; B 6.02 5.24 1.88; B -0.08 4.79 1.45; B 7.64 5.24 1.87; B 2.82 4.79 1.45; B 8.28 0.07 1.45; B 5.39 0.07 1.45"}}, {"copies": 14, "per_nm²": 13.6, "mean_of_all_copies_eV": {"rev-vdW-DF2": -1.23, "r²SCAN+rVV10": -1.3, "optB88-vdW": -1.08, "RPBE": -0.98}, "in_rev-vdW-DF2": {"copies_by_their_bonds": {"B to 3 Ir": 9, "B to 2 Ir": 4, "B to 5 Ir": 1}, "bonds_to_the_slab_Å": {"B–Ir": "2.00 to 2.50"}, "to_the_nearest_other_copy_Å": "1.61 to 3.05", "contacts_of_bonding_length_between_copies": {"B–B": 13}, "copies_under_a_slab_atom": 1, "mean_bader_charge_e": 0.15, "work_function_eV": 5.44, "largest_move_of_a_slab_atom_Å": 1.19, "the_last_copy_is_bonded": "B to 5 Ir", "the_last_copy's_wavenumbers_cm-1": "390 526 667", "structure_Å": "B 7.82 5.20 1.72; B 6.79 6.78 1.54; B 2.73 0.12 1.56; B 5.75 0.26 1.73; B 4.20 0.80 1.66; B 2.81 4.75 1.45; B 6.05 5.26 1.94; B 7.33 0.02 2.01; B 4.43 4.97 1.82; B 10.59 0.16 1.55; B 8.93 0.18 1.96; B -1.42 5.74 1.52; B -1.14 1.72 1.74; B -2.16 3.44 -0.59"}}, {"copies": 16, "per_nm²": 15.5, "mean_of_all_copies_eV": {"rev-vdW-DF2": -1.23, "r²SCAN+rVV10": -1.29, "optB88-vdW": -1.08, "RPBE": -0.98}, "in_rev-vdW-DF2": {"copies_by_their_bonds": {"B to 3 Ir": 9, "B to 2 Ir": 5, "B to 5 Ir": 1, "B to 1 Ir": 1}, "bonds_to_the_slab_Å": {"B–Ir": "1.99 to 2.54"}, "to_the_nearest_other_copy_Å": "1.61 to 3.08", "contacts_of_bonding_length_between_copies": {"B–B": 17}, "copies_under_a_slab_atom": 1, "mean_bader_charge_e": 0.14, "work_function_eV": 5.37, "largest_move_of_a_slab_atom_Å": 1.3, "the_last_copy_is_bonded": "B to 1 Ir", "the_last_copy's_wavenumbers_cm-1": "545 620 826", "structure_Å": "B 7.64 5.04 1.75; B 6.80 6.74 1.55; B 2.71 -0.02 1.65; B 5.67 0.20 1.92; B 4.13 0.88 1.59; B 2.82 4.81 1.69; B 5.98 5.23 1.97; B 7.28 0.15 1.97; B 4.42 4.86 1.95; B 10.54 0.24 1.52; B 8.88 0.29 1.91; B 1.33 5.45 1.55; B 9.72 1.84 1.65; B -1.26 4.64 -0.55; B -1.24 7.27 1.60; B -1.27 8.79 2.27"}}, {"copies": 18, "per_nm²": 17.4, "mean_of_all_copies_eV": {"rev-vdW-DF2": -1.22, "r²SCAN+rVV10": -1.28, "optB88-vdW": -1.06, "RPBE": -0.96}, "in_rev-vdW-DF2": {"copies_by_their_bonds": {"B to 3 Ir": 10, "B to 2 Ir": 6, "B to 5 Ir": 1, "B to 1 Ir": 1}, "bonds_to_the_slab_Å": {"B–Ir": "1.98 to 2.60"}, "to_the_nearest_other_copy_Å": "1.58 to 3.04", "contacts_of_bonding_length_between_copies": {"B–B": 22}, "copies_under_a_slab_atom": 1, "mean_bader_charge_e": 0.12, "work_function_eV": 5.29, "largest_move_of_a_slab_atom_Å": 1.58, "the_last_copy_is_bonded": "B to 2 Ir", "the_last_copy's_wavenumbers_cm-1": "316 574 798", "structure_Å": "B 7.17 0.04 2.00; B 5.56 0.16 1.91; B 4.10 0.99 1.56; B 8.78 0.18 1.93; B 8.79 3.43 -0.54; B 9.63 1.75 1.84; B 7.51 4.93 1.85; B -1.49 8.89 2.33; B 5.87 5.31 1.98; B 4.28 5.04 1.88; B 10.45 0.28 1.49; B -2.85 9.68 1.62; B -1.41 7.26 2.05; B -1.01 5.73 1.90; B 2.74 4.79 1.44; B 0.06 4.60 1.32; B 6.91 6.72 1.73; B -3.02 8.03 2.03"}}, {"copies": 22, "per_nm²": 21.3, "mean_of_all_copies_eV": {"rev-vdW-DF2": -1.19, "r²SCAN+rVV10": -1.22, "optB88-vdW": -1.04, "RPBE": -0.94}, "in_rev-vdW-DF2": {"copies_by_their_bonds": {"B to 3 Ir": 10, "B to 2 Ir": 6, "B to 1 Ir": 5, "B to 7 Ir": 1}, "bonds_to_the_slab_Å": {"B–Ir": "2.00 to 2.60"}, "to_the_nearest_other_copy_Å": "1.58 to 3.17", "contacts_of_bonding_length_between_copies": {"B–B": 33}, "copies_under_a_slab_atom": 1, "mean_bader_charge_e": 0.1, "work_function_eV": 5.32, "largest_move_of_a_slab_atom_Å": 1.3, "the_last_copy_is_bonded": "B to 3 Ir", "the_last_copy's_wavenumbers_cm-1": "294 543 747", "structure_Å": "B 0.79 8.30 2.41; B 5.76 0.38 1.85; B -0.36 7.02 2.20; B -1.35 5.64 2.46; B 7.35 0.10 2.46; B 4.49 -0.78 2.15; B -2.45 9.42 1.76; B 0.19 5.23 1.99; B 8.93 0.33 1.98; B 3.44 4.79 1.93; B 6.99 6.96 1.40; B 8.01 5.57 2.09; B 5.02 4.87 1.97; B 8.16 3.67 -0.44; B 10.64 0.41 1.91; B 6.36 5.67 2.25; B 9.71 1.90 1.72; B 6.78 1.76 1.79; B 1.37 0.36 1.88; B 2.62 3.38 1.32; B 1.81 4.90 1.83; B 1.30 6.81 1.59"}}, {"copies": 24, "per_nm²": 23.3, "mean_of_all_copies_eV": {"rev-vdW-DF2": -1.15, "r²SCAN+rVV10": -1.19, "optB88-vdW": -0.99, "RPBE": -0.89}, "in_rev-vdW-DF2": {"copies_by_their_bonds": {"B to 3 Ir": 10, "B to 2 Ir": 8, "B to 1 Ir": 5, "no bond to the slab": 1}, "bonds_to_the_slab_Å": {"B–Ir": "2.04 to 2.61"}, "to_the_nearest_other_copy_Å": "1.59 to 1.75", "contacts_of_bonding_length_between_copies": {"B–B": 40}, "mean_bader_charge_e": 0.08, "work_function_eV": 5.17, "largest_move_of_a_slab_atom_Å": 0.47, "the_last_copy_is_bonded": "B to 2 Ir", "the_last_copy's_wavenumbers_cm-1": "406 525 904", "structure_Å": "B 9.48 0.94 1.68; B -0.87 4.84 1.94; B -1.78 6.34 1.93; B -2.81 7.62 1.92; B 5.43 3.18 1.62; B 5.33 4.86 1.53; B 0.08 1.63 2.23; B 0.86 4.89 1.97; B 1.48 0.57 2.36; B 2.70 9.30 1.67; B 6.59 8.23 2.27; B 4.02 3.91 2.18; B 5.48 9.40 1.85; B 2.62 4.78 1.78; B 5.04 7.45 1.96; B 0.59 9.01 2.29; B 3.36 7.47 1.95; B 4.07 2.15 1.79; B 1.75 6.41 1.98; B 4.78 0.50 2.05; B 1.86 8.06 2.50; B 0.04 3.27 1.78; B -2.54 4.79 1.44; B 3.08 0.75 1.99"}}], "denser_layers": "The search stopped at our limit of 24 copies a nm². The last rows may lie past any real saturation.", "whether_the_methods_agree_on_further_copies": {"margin_eV": 0.05, "on_each_member's_sign": {"agree": 5, "disagree": 0}, "on_each_pair's_order": {"agree": 6, "disagree": 2, "too_close_to_tell": 2}}, "doubts": ["Some of these results are doubtful; see the notes after them."], "notes_on_the_results": {"doubts": ["With 14, 16, 18, 22 in the cell, atoms of the slab move by up to 1.6 Å, which the listed structures don't show. So those energies include a lifting of atoms or a rebuilding of the face, which wasn't searched for itself. They can lie several eV a cell above the lowest, so no further copy's energy is listed between such a row and the next."]}, "run_times": ["a search for a fragment's layers with the learned potential PET-MAD (120 atoms): 2,383 s on 16 vCPUs (AMD EPYC).", "anneals by molecular dynamics, and relaxations with a learned potential, and not DFT, 10 runs (97 to 120 atoms): 67 to 180 s each on one shared H100.", "relaxations with a learned potential, and not DFT, 10 runs (97 to 120 atoms): 1 to 3 s each on one shared H100.", "rev-vdW-DF2 relaxation of a slab in our DFT code, 40 runs (96 to 120 atoms): 58 to 163 s each on 16 vCPUs (AMD EPYC, Intel Xeon).", "rev-vdW-DF2 single point on a slab in our DFT code, with a search for lower electronic states, 12 runs (96 to 120 atoms): 30 to 554 s each on 16 vCPUs (AMD EPYC).", "r²SCAN+rVV10 single point on a slab in our DFT code, with a search for lower electronic states, 11 runs (96 to 120 atoms): 184 to 294 s each on 16 vCPUs (AMD EPYC).", "optB88-vdW single point on a slab in our DFT code, with a search for lower electronic states, 11 runs (96 to 120 atoms): 52 to 110 s each on 16 vCPUs (AMD EPYC, Intel Xeon).", "RPBE single point on a slab in our DFT code, with a search for lower electronic states, 11 runs (96 to 120 atoms): 39 to 162 s each on 16 vCPUs (AMD EPYC, Intel Xeon).", "rev-vdW-DF2 force constants of an adsorbate by finite differences in our DFT code, 10 runs (97 to 120 atoms): 118 to 191 s each on 16 vCPUs (AMD EPYC)."]}